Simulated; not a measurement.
{"formula": "Sr3P3N7", "space_group": "P2/c", "property": "band gap under pressure", "method": {"name": "r²SCAN, from cells of slightly less and more volume with the shape and atoms relaxed, at 0 K", "program": "dft", "known_error": "In our tests of r²SCAN on nine mostly stiff crystals without moments, the gap's dE/d ln V was on average 1.0 eV from the measured one and its dE/dP 7 meV per GPa, though a soft crystal's error per GPa can be many times that."}, "notes": ["The remaining notes are on the crystal's structure and ground state.", "The gap in r²SCAN is typically 20 to 30% too narrow, by our tests."], "caution": "Some of these results are doubtful; see the notes after them.", "values": {"gap_slope_with_pressure_meV_per_GPa": 7.8, "gap_slope_with_log_volume_eV": -0.79, "least_direct_gap_slope_with_log_volume_eV": -1.92, "hydrostatic_bulk_modulus_GPa": 101}, "structure": {"cell": {"a": 6.897, "b": 7.439, "c": 7.09, "beta": 104.86}, "sites": [["Sr", "2e", 0, 0.0387, 0.25], ["Sr", "4g", 0.2371, 0.3964, 0.9497], ["P", "2f", 0.5, 0.1313, 0.25], ["P", "4g", 0.3257, 0.2068, 0.5754], ["N", "2f", 0.5, 0.7004, 0.25], ["N", "4g", 0.1094, 0.283, 0.5694], ["N", "4g", 0.3267, 0.014, 0.0996], ["N", "4g", 0.3826, 0.2669, 0.3667]], "relaxed_in": "r²SCAN", "starting_structure": "a calculated one from the Open Quantum Materials Database"}, "ground_state": {"method": "r²SCAN", "program": "dft", "energy_above_hull_meV_per_atom": 0, "band_gap_eV": 3.73, "magnetic_order": "none"}, "notes_on_the_results": {"notes": ["With 2% less and more volume (steps of 0.02 in ln V), and the shape and atoms relaxed, the pressure changes by +2.11 and −1.91 GPa, which is a bulk modulus of 101 GPa. Each 1% of volume changes a by 0.20%, b by 0.42% and c by 0.34%, and the angles too.", "The r²SCAN gap changes by +14 meV when squeezed and by −17 meV when stretched, so dE/d ln V is −0.79 eV and dE/dP is 7.8 meV per GPa.", "The least direct gap changes by +38 meV when squeezed and by −39 meV when stretched, so its dE/d ln V is −1.92 eV and its dE/dP is 19.1 meV per GPa.", "A slope of under 1 eV in the volume is within the method's error, so even its sign is unsure."]}, "run_times": {"this_property": ["r²SCAN relaxation in a fixed cell, 7 runs (26 atoms, 120 k-points): from 16 s (2 steps) to 66 s (3 steps) on 16 vCPUs, summing to 4.5 min.", "r²SCAN single point with band energies, 3 runs (26 atoms, 30 k-points): from 14 s (bands at 59 k-points) to 18 s (bands at 58 k-points) on 16 vCPUs (AMD EPYC), summing to 49 s.", "Together these used 85 vCPU-minutes."]}}